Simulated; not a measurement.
{"formula": "Ni2RhZn", "space_group": "Cmmm", "property": "electric field gradients and quadrupole couplings", "method": {"name": "r²SCAN", "program": "our DFT code", "known_error": "In our tests on 74 crystals, none a known magnet or with a U, 83 quadrupole couplings lay typically 10% from the measured ones, but small ones can be far off, and in four salts with nearly degenerate d orbitals Fe's Mössbauer splittings were mostly 1.6 to 3 times too large."}, "notes": ["The gradients are for atoms at rest. Vzz is the tensor's principal value of largest size. A coupling is the size of eQVzz/h, for the isotope's tabulated quadrupole moment Q (Stone, IAEA, INDC(NDS)-0833, 2021).", "The gradient at Ni is less sure than the known error says. In our repeats of gradients over 0.3 × 10²¹ V/m² that passed our other checks, our DFT code's and VASP's sizes differed by over a quarter at 17 of 48 sites of Ni and 12 of 44 of Ir, against 4% of all others.", "The gradients are those of the magnetic state, whose order, uneven filling of the orbitals or slight distortion can give a site a gradient or an asymmetry that the structure's symmetry forbids. Where it makes a site's atoms differ, the largest is given. An NQR line leaves out the hyperfine field of that order, which would split it."], "caution": "Some of these results are doubtful; see the notes after them.", "values": {"sites": {"Ni": {"Vzz_1e21_V_per_m2": -1.82, "asymmetry": 0.03, "isotope": "61Ni", "quadrupole_coupling_size_MHz": 7.15, "highest_NQR_line_MHz": 3.57}, "Rh": {"Vzz_1e21_V_per_m2": 3.36, "asymmetry": 0.72}, "Zn": {"Vzz_1e21_V_per_m2": 3.45, "asymmetry": 0.89, "Vzz_axis": "along c (towards a neighbouring Zn)", "isotope": "67Zn", "quadrupole_coupling_size_MHz": 10.2, "highest_NQR_line_MHz": 2.74}}}, "structure": {"cell": {"a": 5.118, "b": 7.182, "c": 2.599}, "sites": [["Ni", "4e", 0.25, 0.25, 0], ["Rh", "2c", 0.5, 0, 0.5], ["Zn", "2d", 0, 0, 0.5]], "relaxed_in": "r²SCAN", "starting_structure": "a calculated one from the Alexandria database"}, "ground_state": {"method": "r²SCAN", "program": "our DFT code", "energy_above_hull_meV_per_atom": 98, "magnetic_order": "ferromagnetic", "kind_of_order_is_decided_in_this_method": false}, "notes_on_the_results": {"notes": ["At Ni and Rh, a coarser mesh of k-points may change the gradient by up to a quarter, or by 0.04 × 10²¹ V/m² where it is small.", "Where the asymmetry is near 1, Vzz's sign and axis say little.", "The remaining notes are on the crystal's structure and ground state.", "The magnetic order is undecided, since the lowest states are too close to rank with confidence. DFT often gives a metal weak moments that the real one lacks, so this one's may not be real."]}, "run_times": {"this_property": ["Our DFT code, r²SCAN single point with electric field gradients, 2 runs (4 atoms, spin-polarised): 67 s (8,192 k-points) and 2.7 min (21,296 k-points) on 16 vCPUs (AMD EPYC)."]}}